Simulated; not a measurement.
{"formula": "CsRbCd2Sb2", "space_group": "P-3m1", "property": "Bader charges", "method": {"name": "r²SCAN+rVV10, with Bader's analysis of the density", "program": "our DFT code", "known_error": "In our tests on over 100 crystals, our DFT code's and VASP's mean charges of an element differed by 0.01 e in the median, and by about 0.3 e at most, in perchlorates, where our DFT code's match a calculation with all the electrons."}, "notes": ["A Bader charge is not an oxidation state: in a salt it's usually smaller, and in an alloy it also counts how the atoms share the space.", "Our own script averages the atoms' charges, and gives any maximum of the density on a bond between two like atoms of a non-metal or metalloid to those atoms.", "The values leave out spin–orbit coupling.", "The remaining notes are on the crystal's structure and ground state.", "The ground state's two gaps alone don't show whether spin–orbit coupling has inverted the bands.", "With spin–orbit coupling a gap in r²SCAN+rVV10 is usually too narrow, unless the bands are inverted, so it needn't be nearer the real one than the gap without."], "caution": "The crystal's structure or ground state is in some doubt; see the notes after the results.", "structure": {"cell": {"a": 4.839, "c": 11.241}, "sites": [["Cs", "1a", 0, 0, 0], ["Rb", "1b", 0, 0, 0.5], ["Cd", "2d", "1/3", "2/3", 0.2628], ["Sb", "2d", "1/3", "2/3", 0.7405]], "relaxed_in": "r²SCAN+rVV10", "starting_structure": "a calculated one from the Open Quantum Materials Database"}, "values": {"mean_charges_e": {"Cs": 0.72, "Rb": 0.75, "Cd": 0.17, "Sb": -0.9}, "mean_basin_volumes_Å3": {"Cs": 41.6, "Rb": 30.2, "Cd": 30.2, "Sb": 47.8}}, "ground_state": {"method": "r²SCAN+rVV10", "program": "our DFT code", "energy_above_hull_meV_per_atom": 15, "magnetic_order": "none"}, "notes_on_the_results": {"notes": ["The remaining notes are on the crystal's structure and ground state.", "In r²SCAN+rVV10, a gap as narrow as this crystal's is often half the real one, or less."]}, "run_times": {"this_property": ["Our DFT code, r²SCAN+rVV10 single point with Bader charges (6 atoms, 243 k-points): 22 s on 4 vCPUs (Intel Xeon)."]}}